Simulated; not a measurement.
{"formula": "LaZnAl", "space_group": "Imma", "property": "orbital make-up of the electronic states", "method": {"name": "r²SCAN, with Löwdin's projections of the states", "program": "our DFT code", "known_error": "In our tests on 61 crystals, our DFT code and VASP agreed within 0.05 eV on a centre and 1 point on a share nine times in ten, but another choice of orbitals often changes a share by 10 to 60% of itself, and typically moves a centre by 0.1 eV, or by 0.3 for an early metal's d and 0.7 for a metal's p."}, "notes": ["Our DFT code projects the states on free atoms' orbitals, made orthogonal by Löwdin's method, and our own script averages over energy, so counts and shares are approximate.", "A shell's centre is the mean energy of the middle 80% of its filled states, over all its element's atoms, and its marks are the means around their 10% and 90% points. Its count includes its share of the bonds, so a formally empty shell has one too.", "In our tests against measurement (in arXiv:1505.05245 and arXiv:2007.11150), r²SCAN put the d states of Zn and Cd 1.6 to 3.2 eV too high.", "Energies are from the Fermi level, and states are counted down to −12 eV, or −17 for La 5d, Zn 3d and Al 3p. A shell may have gaps between its marks, so its centre is a mean and needn't be a level. Weight in a distant band can pull a mark far out, and the centre too.", "Densities of states are of both spins, and are converged to about 5%, except beside narrow peaks and in dips. Those at the Fermi level are averaged over about 0.1 eV, so beside a steep edge they take in its tail.", "The rest of the states lies in shells that aren't named, such as most elements' outer s, or in no orbital, as between the atoms. Most metals' empty p shells aren't projected on, so their neighbours' counts and shares take in part of that weight.", "The d shell of La is wide enough to take in part of the neighbours' states, so its weight in the filled states and at the Fermi level can be too high.", "The f shell of La is empty in the free atom, so its count is mixed in from other states, and its weight in the filled states and at the Fermi level depends much on the projection."], "caution": "The crystal's structure or ground state is in some doubt; see the notes after the results.", "values": {"filled_shells": {"La 5d": {"electrons_per_atom": 2.6, "centre_eV": -1.93, "lower_mark_eV": -5.6, "upper_mark_eV": -0.3}, "La 4f": {"electrons_per_atom": 0.2, "centre_eV": -1.2, "lower_mark_eV": -4.1, "upper_mark_eV": -0.2}, "Zn 3d": {"electrons_per_atom": 9.9, "centre_eV": -7.23, "lower_mark_eV": -7.5, "upper_mark_eV": -7.0}, "Al 3p": {"electrons_per_atom": 2.4, "centre_eV": -2.54, "lower_mark_eV": -6.4, "upper_mark_eV": -0.6}}, "states_at_the_fermi_level_per_eV_per_atom": 0.55, "mean_states_per_eV_per_atom_in_ranges_from_the_fermi_level": {"−1.5 to 0 eV": 0.64, "−0.3 to 0 eV": 0.62, "0 to 0.3 eV": 0.46, "0 to 1.5 eV": 0.66}, "shares_at_the_fermi_level_percent": {"La 5d": 53, "Al 3p": 20, "La 4f": 6, "Zn 3d": 1, "the rest": 21}, "states_at_the_fermi_level_per_eV_per_atom_of_its_element": {"La 5d": 0.86, "La 4f": 0.098, "Zn 3d": 0.015, "Al 3p": 0.32}}, "structure": {"cell": {"a": 5.631, "b": 5.726, "c": 8.024}, "sites": [["La", "4e", 0, 0.25, 0.6314], ["Zn", "4c", 0.25, 0.25, 0.25], ["Al", "4a", 0, 0, 0]], "relaxed_in": "r²SCAN", "starting_structure": "a calculated one from the Alexandria database"}, "ground_state": {"method": "r²SCAN", "program": "our DFT code", "energy_above_hull_meV_per_atom": 27, "magnetic_order": "none"}, "notes_on_the_results": {"notes": ["Within 1.5 eV of the Fermi level the density of states, per eV and atom and averaged over about 0.1 eV, is highest (0.99) at +0.90 eV. Within 1.5 eV of the Fermi level it is lowest (0.42) at +0.25 eV.", "The remaining notes are on the crystal's structure and ground state.", "Another structure of this formula, one from the Materials Project in space group C2/m, lies 24 meV per atom below the crystal."]}, "run_times": {"this_property": ["Our DFT code, r²SCAN single point with density of states (6 atoms, 8×8×8 k-mesh, 14×14×14 k-mesh for the density of states): 10 s on 16 vCPUs (AMD EPYC)."]}}